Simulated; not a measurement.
{"formula": "C13H9MnNO5", "space_group": "Imma", "property": "refractive index and optical absorption", "method": {"name": "r²SCAN+rVV10 by independent particles, moved to HSE06's gap, without excitons, local fields, phonons or spin–orbit coupling", "program": "dft", "known_error": "We have no test on magnets, and in our tests on 54 other crystals with direct gaps over 1.2 eV, it missed the refractive index measured below the gap by 3% on average."}, "notes": ["In a magnet one shift for all transitions is crude, and those within an ion's own shell, which colour many such crystals, are missing.", "The onsets share the error of HSE06's gap. In our tests on eight chalcogenides of divalent manganese, HSE06 missed the measured gap by 0.3 eV on average, and was about 1 eV too narrow in the one oxide.", "Coordinates of k are in the reciprocal axes of the conventional cell.", "The remaining notes are on the crystal's structure and ground state.", "Without a U, the gap in r²SCAN+rVV10 of a compound with moments on an open d shell can be several times too narrow.", "r²SCAN+rVV10 can choose the wrong magnetic order, or give one to a crystal that really has none."], "values": {"refractive_index_at_long_wavelengths": 1.74, "electronic_permittivity": 3.03, "refractive_index_at_589_nm": 1.82, "refractive_index_at_589_nm_by_polarisation": {"along a": 1.74, "along b": 1.87, "along c": 1.85}, "birefringence_at_long_wavelengths": 0.109, "birefringence_at_589_nm": 0.134, "abbe_number": 8.8, "onset_of_direct_absorption_at_1_per_μm_eV": 2.95, "onset_above_band_gap_eV": 0.02, "onset_of_direct_absorption_at_10_per_μm_eV": 3.11, "direct_absorption_at_589_nm_per_μm": 0, "efficiency_of_an_ideal_solar_cell_0.5_μm_thick_by_direct_absorption_percent": 4.3}, "structure": {"cell": {"a": 7.184, "b": 19.56, "c": 9.202}, "sites": [["N", "4e", 0, 0.25, 0.5176], ["H", "4e", 0, 0.25, 0.9331], ["H", "8h", 0, 0.1455, 0.5191], ["H", "8h", 0, 0.14, 0.7937], ["H", "16j", 0.2033, 0.0605, 0.455], ["Mn", "4c", 0.25, 0.25, 0.25], ["C", "4e", 0, 0.25, 0.8157], ["C", "8h", 0, 0.0678, 0.0483], ["C", "8h", 0, 0.1413, 0.0957], ["C", "8h", 0, 0.1897, 0.5889], ["C", "8h", 0, 0.1889, 0.7385], ["C", "16j", 0.1677, 0.0335, 0.0242], ["O", "4e", 0, 0.25, 0.3736], ["O", "16j", 0.156, 0.1699, 0.1118]], "relaxed_in": "r²SCAN+rVV10", "starting_structure": "a measured one from the Crystallography Open Database"}, "ground_state": {"method": "r²SCAN+rVV10", "program": "dft", "energy_above_hull_meV_per_atom": 252, "magnetic_order": "antiferromagnetic"}, "notes_on_the_results": {"notes": ["Every transition is moved up by 1.47 eV, which makes the least direct gap 2.95 eV, as in HSE06. That is also its band gap, to within 0.02 eV.", "The transition across r²SCAN+rVV10's least direct gap, at the zone-boundary point k = (0, 1, 0), is forbidden or nearly so: its Kane energy 2|p|²/m is under 0.01 eV. The first transition at that point whose mean Kane energy is 1 eV or more lies 2.54 eV higher.", "The polarisations' onsets lie close together: their spread, from where one reaches 1 per μm to where all do, is 0.02 eV.", "Up to 10 eV, the mean ε₂, smoothed, has peaks of 2.7 at 3.3 eV, 0.61 at 4.5 eV, 4.9 at 5.8 eV and 4.8 at 7.0 eV.", "Sunlight (AM1.5G) offers 2.3 mA/cm² above the band gap of 2.93 eV, of which a film 500 nm thick on a mirror, with no reflection at its front, absorbs 1.8. With only the radiative loss of a perfect absorber with that gap, a film's efficiency would be 4.3%."]}, "run_times": {"this_property": ["HSE06 single point with band energies (58 atoms, 16 k-points, bands at 4 k-points, spin-polarised): 82 s on 32 vCPUs (AMD EPYC).", "r²SCAN+rVV10 single point with independent-particle optics, 2 runs (58 atoms, 64 k-points, spin-polarised): 1.9 min (1 k-point for the optics, 81 empty bands) and 39 min (160 empty bands) on 16 vCPUs (AMD EPYC).", "Together these used 12 vCPU-hours."]}}